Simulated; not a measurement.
{"formula": "C16H11N3", "space_group": "P-1", "property": "relaxed structure and formation energy", "method": {"name": "r²SCAN+rVV10", "program": "dft", "known_error": "On molecular and organic crystals with hydrogen in our tests, none with a Hubbard U, it put 14 formation energies 0.1 eV per atom below their measured enthalpies, and made volumes 5% too small, on average. Its competing phases and elements may have used any of our builds. Put on one zero, their energies agreed within 0.13 meV per atom in nine of ten, but about one magnetic run in fifty ended in another state."}, "notes": ["The hull is built from a list of measured and predicted phases of these elements, in the same method. Most of those were relaxed by a learned potential and then loosely by DFT, which in a few left the potential's cell as it was.", "The formation energy leaves out zero-point energy, which matters with so much hydrogen.", "The cohesive energy is relative to free atoms, and not to free molecules.", "An organic compound can lie far above the hull and still keep, since its bonds change only over high barriers.", "The groups are judged by their atoms' distances, and leave out bonds to metals.", "A label such as C1 counts that element's sites, in the structure's order.", "The formation energy is relative to graphite, H₂ molecules and N₂ molecules.", "Our list of phases has no other structure of this formula, so none was compared."], "caution": "Some of these results are doubtful; see the notes after them.", "structure": {"cell": {"a": 8.393, "b": 8.901, "c": 8.845, "alpha": 62.94, "beta": 76.4, "gamma": 76.71}, "sites": [["C", "2i", 0.0095, 0.2608, 0.0216], ["C", "2i", 0.0217, 0.801, 0.257], ["C", "2i", 0.0253, 0.297, 0.1574], ["C", "2i", 0.0444, 0.8347, 0.3924], ["C", "2i", 0.122, 0.2534, 0.7443], ["C", "2i", 0.1333, 0.7933, 0.9784], ["C", "2i", 0.1424, 0.2852, 0.8796], ["C", "2i", 0.1529, 0.8237, 0.1137], ["C", "2i", 0.1647, 0.352, 0.1559], ["C", "2i", 0.1881, 0.8865, 0.3867], ["C", "2i", 0.2869, 0.3399, 0.8842], ["C", "2i", 0.2973, 0.3715, 0.0188], ["C", "2i", 0.3001, 0.8765, 0.114], ["C", "2i", 0.3146, 0.4212, 0.4891], ["C", "2i", 0.3179, 0.9068, 0.2467], ["C", "2i", 0.4449, 0.2194, 0.4297], ["H", "2i", 0.0544, 0.1779, 0.501], ["H", "2i", 0.0787, 0.7157, 0.7402], ["H", "2i", 0.1738, 0.3851, 0.2571], ["H", "2i", 0.2029, 0.9145, 0.4894], ["H", "2i", 0.2324, 0.8121, 0.8702], ["H", "2i", 0.2677, 0.5432, 0.4931], ["H", "2i", 0.3894, 0.3596, 0.7801], ["H", "2i", 0.3985, 0.8917, 0.0059], ["H", "2i", 0.408, 0.4147, 0.019], ["H", "2i", 0.4306, 0.947, 0.2462], ["H", "2i", 0.4673, 0.8531, 0.6319], ["N", "2i", 0.2523, 0.2769, 0.6028], ["N", "2i", 0.3364, 0.1445, 0.5654], ["N", "2i", 0.4368, 0.3893, 0.3778]], "relaxed_in": "r²SCAN+rVV10", "before_relaxation": {"source": "a measured one from the Crystallography Open Database", "space_group": "P-1", "cell": {"a": 8.558, "b": 8.929, "c": 9.017, "alpha": 63.57, "beta": 75.43, "gamma": 77.8}, "sites": [["C", "2i", 0.0113, 0.2593, 0.0157], ["C", "2i", 0.0212, 0.802, 0.2577], ["C", "2i", 0.029, 0.2957, 0.1493], ["C", "2i", 0.0449, 0.8347, 0.3913], ["C", "2i", 0.121, 0.2533, 0.7417], ["C", "2i", 0.1293, 0.795, 0.9827], ["C", "2i", 0.1424, 0.2847, 0.8741], ["C", "2i", 0.1504, 0.8258, 0.1153], ["C", "2i", 0.1658, 0.3521, 0.1439], ["C", "2i", 0.1863, 0.885, 0.385], ["C", "2i", 0.2852, 0.3422, 0.8755], ["C", "2i", 0.2959, 0.3748, 0.0056], ["C", "2i", 0.2974, 0.8781, 0.1144], ["C", "2i", 0.3072, 0.4207, 0.4809], ["C", "2i", 0.3144, 0.907, 0.2444], ["C", "2i", 0.4428, 0.222, 0.4301], ["H", "2i", 0.0379, 0.1788, 0.5158], ["H", "2i", 0.055, 0.7197, 0.7586], ["H", "2i", 0.1746, 0.3762, 0.2316], ["H", "2i", 0.1994, 0.9054, 0.4735], ["H", "2i", 0.2129, 0.8116, 0.8901], ["H", "2i", 0.2655, 0.5271, 0.477], ["H", "2i", 0.372, 0.3575, 0.7861], ["H", "2i", 0.3825, 0.8924, 0.0234], ["H", "2i", 0.3899, 0.4127, 0.004], ["H", "2i", 0.4107, 0.9414, 0.2416], ["H", "2i", 0.4792, 0.8366, 0.6233], ["N", "2i", 0.2506, 0.2779, 0.599], ["N", "2i", 0.3393, 0.144, 0.5677], ["N", "2i", 0.4291, 0.392, 0.3709]]}}, "values": {"formation_energy_eV_per_atom": 0.05, "energy_above_hull_meV_per_atom": 217, "cohesive_energy_eV_per_atom": 5.4, "band_gap_eV": 1.94, "gap_is_direct": false, "least_direct_gap_eV": 1.96, "density_g_per_cm3": 1.44, "volume_Å3_per_atom": 9.44, "magnetic_order": "none", "covalent_groups_of_non_metals_per_formula_unit": {"C16H11N3": 1}, "dimensions_of_bonding": 0, "is_polar": false, "nearest_neighbours_Å": {"C–H": 1.08, "C–N": 1.32, "C–C": 1.36}, "neighbours": {"C1, C2, C7 and C8": "3 C at 1.39 to 1.44 Å", "C3, C4, C6, C9, C10, C11, C12, C13 and C15": "1 H at 1.08 to 1.09 Å and 2 C at 1.36 to 1.42 Å (C–C–C 120 to 122°)", "C5": "2 C at 1.40 Å and 1 N at 1.42 Å", "C14 and C16": "1 H at 1.08 Å and 2 N at 1.32 to 1.36 Å (N–C–N 110 to 115°)", "H1, H2, H3, H4, H5, H6, H7, H8, H9, H10 and H11": "1 C at 1.08 to 1.09 Å", "N1": "2 C at 1.35 and 1.42 Å and 1 N at 1.36 Å", "N2": "1 C at 1.32 Å and 1 N at 1.36 Å (C–N–N 102°)", "N3": "2 C at 1.32 and 1.36 Å (103° apart)"}, "lowest_mixture_of_other_formulas": [{"formula": "C", "share_of_atoms": 0.517}, {"formula": "NH3", "space_group": "P2_13", "share_of_atoms": 0.4, "formation_energy_eV_per_atom": -0.365, "structure_is_from": "the Materials Project"}, {"formula": "CH4", "space_group": "I-43m", "share_of_atoms": 0.083, "formation_energy_eV_per_atom": -0.258, "structure_is_from": "the Materials Project"}], "energy_above_that_mixture_meV_per_atom": 217}, "measured": ["Measured at an unlisted temperature: a = 8.558 Å, b = 8.929 Å, c = 9.017 Å, α = 63.57°, β = 75.43° and γ = 77.80° (Acta Crystallographica E, 2007; COD 2213991). The relaxed volume is 4.6% smaller. In the measured cell, the relaxed fractional coordinates put every atom but H within 0.12 Å of its measured place, and every H within 0.28 Å. A measured place of H is often rough, above all where it was found with X-rays, which hardly see H and put it too near the atom that it is bonded to.", "Measured: volume 9.89 Å³/atom (293 K, diffraction)."], "notes_on_the_results": {"notes": ["DFT reaches this structure both by itself and after a learned potential has taken the relaxation's first steps. No distortion of lower symmetry was looked for, except any that an order of spins or orbitals brings, so the crystal may be unstable against one.", "The strongest bonds, judged by their lengths, form separate C₁₆H₁₁N₃ groups, and the shortest contact between those is H–H at 2.28 Å. Between atoms other than H it is C–C at 3.21 Å.", "No moments survive from a start with parallel spins.", "The band gap is indirect, from the zone-boundary point k = (0.5, 0, 0) to the zone-boundary point k = (0.5, 0, 0.5). The least direct gap lies at the zone-boundary point k = (0.5, 0, 0.5). Here k is in the reciprocal axes of the conventional cell.", "In our tests on crystals of molecules, so narrow a gap in r²SCAN+rVV10 was typically 25 to 40% narrower than HSE06's, which may itself be too narrow."]}, "run_times": {"relaxation_and_ground_state": ["The learned potential PET-MAD, first guess at the structure, which DFT may not use (60 atoms): 55 s on 4 vCPUs (AMD EPYC).", "r²SCAN+rVV10 single point, 2 runs (60 atoms, spin-polarised): 16 s (18 k-points) and 17 s (3×3×3 k-mesh) on 16 vCPUs (Intel Xeon).", "r²SCAN+rVV10 relaxation, 4 runs (60 atoms): from 16 s (3×3×3 k-mesh, 2 steps) to 40 s (80 k-points, 2 steps) on 16 vCPUs, summing to 97 s.", "r²SCAN+rVV10 single point with band energies, 2 runs (60 atoms, 3×3×3 k-mesh): 14 s (bands at 53 k-points) and 33 s (bands at 94 k-points) on 16 vCPUs.", "Together these used 51 vCPU-minutes."]}}